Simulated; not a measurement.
{"formula": "La4Pd12Ag", "space_group": "Im-3m", "property": "Bader charges", "method": {"name": "r²SCAN, with Bader's analysis of the density", "program": "our DFT code", "known_error": "In our tests on over 100 crystals, our DFT code's and VASP's mean charges of an element differed by 0.01 e in the median, and by about 0.3 e at most, in perchlorates, where our DFT code's match a calculation with all the electrons."}, "notes": ["Sites are numbered by element in the order of the structure's list, and are given only where an element's atoms differ by 0.05 e or more.", "A Bader charge is not an oxidation state: in a salt it's usually smaller, and in an alloy it also counts how the atoms share the space.", "Our own script averages the atoms' charges, and gives any maximum of the density on a bond between two like atoms of a non-metal or metalloid to those atoms.", "Electrons between the atoms, as in an electride, count as an atom's unless the density has a maximum there."], "structure": {"cell": {"a": 8.658}, "sites": [["La", "8c", 0.25, 0.25, 0.25], ["Pd", "12d", 0.25, 0, 0.5], ["Pd", "12e", 0.3034, 0, 0], ["Ag", "2a", 0, 0, 0]], "relaxed_in": "r²SCAN", "starting_structure": "a calculated one from the Alexandria database"}, "values": {"mean_charges_e": {"La": 1.56, "Pd": -0.5, "Ag": -0.22}, "charges_of_unlike_sites_e": {"Pd1": -0.47, "Pd2": -0.53}, "mean_basin_volumes_Å3": {"La": 19.6, "Pd": 19.0, "Ag": 18.0}}, "ground_state": {"method": "r²SCAN", "program": "our DFT code", "energy_above_hull_meV_per_atom": 9, "magnetic_order": "none"}, "run_times": {"this_property": ["Our DFT code, r²SCAN single point with Bader charges (17 atoms, 7×7×7 k-mesh): 20 s on 4 vCPUs (AMD EPYC)."]}}